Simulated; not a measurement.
{"formula": "WGa4", "space_group": "Im-3m", "property": "orbital make-up of the electronic states", "method": {"name": "r²SCAN, with Löwdin's projections of the states", "program": "our DFT code", "known_error": "In our tests on 61 crystals, our DFT code and VASP agreed within 0.05 eV on a centre and 1 point on a share nine times in ten, but another choice of orbitals often changes a share by 10 to 60% of itself, and typically moves a centre by 0.1 eV, or by 0.3 for an early metal's d and 0.7 for a metal's p."}, "notes": ["Our DFT code projects the states on free atoms' orbitals, made orthogonal by Löwdin's method, and our own script averages over energy, so counts and shares are approximate.", "A shell's centre is the mean energy of the middle 80% of its filled states, over all its element's atoms, and its marks are the means around their 10% and 90% points. Its count includes its share of the bonds, so a formally empty shell has one too.", "Energies are from the Fermi level, and states are counted down to −17 eV. A shell may have gaps between its marks, so its centre is a mean and needn't be a level. Weight in a distant band can pull a mark far out, and the centre too.", "Densities of states are of both spins, and are converged to about 5%, except beside narrow peaks and in dips. Those at the Fermi level are averaged over about 0.1 eV, so beside a steep edge they take in its tail.", "The rest of the states lies in shells that aren't named, such as most elements' outer s, or in no orbital, as between the atoms. Most metals' empty p shells aren't projected on, so their neighbours' counts and shares take in part of that weight.", "These states are calculated without spin–orbit coupling, which would split W 5d."], "structure": {"cell": {"a": 5.844}, "sites": [["W", "2a", 0, 0, 0], ["Ga", "8c", 0.25, 0.25, 0.25]], "relaxed_in": "r²SCAN", "starting_structure": "a calculated one from the Alexandria database"}, "values": {"filled_shells": {"W 5d": {"electrons_per_atom": 5.4, "centre_eV": -1.87, "lower_mark_eV": -5.0, "upper_mark_eV": -0.6}, "Ga 4s": {"electrons_per_atom": 1.1, "centre_eV": -5.66, "lower_mark_eV": -8.5, "upper_mark_eV": -2.6}, "Ga 4p": {"electrons_per_atom": 1.8, "centre_eV": -2.76, "lower_mark_eV": -7.2, "upper_mark_eV": -0.8}}, "states_at_the_fermi_level_per_eV_per_atom": 0.045, "mean_states_per_eV_per_atom_in_ranges_from_the_fermi_level": {"−1.5 to 0 eV": 0.79, "−0.3 to 0 eV": 0.093, "0 to 0.3 eV": 0.026, "0 to 1.5 eV": 0.095}, "shares_at_the_fermi_level_percent": {"Ga 4p": 48, "W 5d": 47, "Ga 4s": 2, "the rest": 3}, "states_at_the_fermi_level_per_eV_per_atom_of_its_element": {"W 5d": 0.1, "Ga 4s": 0.001, "Ga 4p": 0.027}}, "ground_state": {"method": "r²SCAN", "program": "our DFT code", "energy_above_hull_meV_per_atom": 0, "magnetic_order": "none"}, "notes_on_the_results": {"notes": ["Within 1.5 eV of the Fermi level the density of states, per eV and atom and averaged over about 0.1 eV, is highest (1.32) at −0.90 eV. It stays above half of that from −1.78 to −0.53 eV, which reaches beyond those 1.5 eV. Within 1.5 eV of the Fermi level it is lowest (0.024) at +0.15 eV."]}, "run_times": {"this_property": ["Our DFT code, r²SCAN single point with density of states (5 atoms, 9×9×9 k-mesh, 16×16×16 k-mesh for the density of states): 16 s on 4 vCPUs (AMD EPYC)."]}}